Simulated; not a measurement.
{"formula": "Y12Co6Sn", "space_group": "Im-3", "property": "plasma frequency and Fermi velocity", "method": {"name": "r²SCAN", "program": "The DFT code and BoltzTraP2 26.3.1", "known_error": "In our tests on 28 metals, its plasma frequencies missed the measured ones by 13% in the median and were mostly too high, most of all in the magnets Fe and FeSn, at 1.7 and 2.6 times the measured."}, "notes": ["BoltzTraP2 interpolated the bands from 518 irreducible k-points. The sums over the Fermi surface are at 300 K, without spin–orbit coupling. The plasma frequency is Drude's, unscreened. All electrons are taken to have one mean free path λ, which isn't calculated. Correlations that make electrons heavier are left out.", "These are the figures of the magnetic order that is given, and can change much with that order.", "The remaining notes are on the crystal's structure and ground state.", "r²SCAN puts the magnetic metals Cr, Fe and Co too low in energy beside many of their compounds, so one that has been made can seem unstable, most of all where that element is among its competing phases.", "r²SCAN can give a metal moments that are too large, or that the real one lacks, and can choose the wrong order."], "structure": {"cell": {"a": 9.727}, "sites": [["Y", "24g", 0, 0.1931, 0.3024], ["Co", "12e", 0.1108, 0, 0.5], ["Sn", "2a", 0, 0, 0]], "relaxed_in": "r²SCAN", "starting_structure": "a calculated one from the Alexandria database"}, "values": {"plasma_frequency_eV": 0.98, "rms_fermi_velocity_1e5_m_per_s": 1.3, "resistivity_times_mean_free_path_1e-16_ohm_m2": 74.9, "spin_polarisation_of_current_percent": 36}, "ground_state": {"method": "r²SCAN", "program": "dft", "energy_above_hull_meV_per_atom": 13, "magnetic_order": "ferrimagnetic"}, "notes_on_the_results": {"notes": ["The mean plasma frequency is 0.81 eV for the majority spin and 0.55 eV for the minority spin, which add in squares. In these sums the two spins have 0.27 and 0.26 states per eV and atom, with root-mean-square velocities of 1.51 and 1.05 × 10⁵ m/s. With one relaxation time, the current's spin polarisation is 36%, in favour of the majority spin."]}, "run_times": {"this_property": ["r²SCAN single point with band energies, 10 runs (19 atoms, 6×6×6 k-mesh, spin-polarised): from 19 s (bands at 18 k-points) to 2.0 min (bands at 320 k-points) on 16 vCPUs (AMD EPYC), summing to 13 min.", "BoltzTraP2, band interpolation and Boltzmann transport, 5 runs (19 atoms): from 3 s (18 bands, 18 irreducible k-points) to 9 s (20 bands, 518 irreducible k-points) on 4 vCPUs (Intel Xeon), summing to 24 s.", "Together these used 3.6 vCPU-hours."]}}